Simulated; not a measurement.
{"formula": "V5Cr4Ni", "space_group": "P4/mmm", "property": "optical response and colour of a metal", "method": {"name": "r²SCAN", "program": "dft", "known_error": "In our tests on 21 metals, its reflectance near 633 nm missed the measured one by 4 percentage points in the median, but by 19 to 28 in copper, TiN and AuAl₂, and in an earlier test by 38 in VN."}, "notes": ["The spectrum is that of independent particles, without local fields or spin–orbit coupling. The free electrons' damping isn't calculated, but taken as 0.1 eV. The transitions between bands are smeared by 0.1 eV, and their lifetimes, which would smooth peaks and dips, are left out.", "A reflectance is a flat surface's at normal incidence, and the colour is that of its mirror reflection in daylight. They and ε are means over polarisations. The film is free-standing and has that mean ε, and the sunlight is AM1.5G. The sphere is far smaller than the wavelength, and a value for a range is a mean over photon energy.", "These are the figures of the magnetic order that is given, and can change much with that order. The plasma energy and colour can be far off if the moments are false.", "The lowest plasmon is taken as the first energy at which ε₁ rises through zero with an ε₂ under 2, or under 5 if that zero is sharp. The strongest peak of energy loss can lie far higher. Over 8 eV ε₁ often grazes zero, so the plasmon can be many eV wide, and another zero could have counted. Its energy hasn't been tested against measurement.", "The remaining notes are on the crystal's structure and ground state.", "r²SCAN puts the magnetic metals Cr, Fe and Co too low in energy beside many of their compounds, so one that has been made can seem unstable, most of all where that element is among its competing phases.", "r²SCAN can give a metal moments that are too large, or that the real one lacks, and can choose the wrong order."], "structure": {"cell": {"a": 2.948, "c": 14.497}, "sites": [["V", "1a", 0, 0, 0], ["V", "2g", 0, 0, 0.2026], ["V", "2g", 0, 0, 0.4006], ["Cr", "2h", 0.5, 0.5, 0.1013], ["Cr", "2h", 0.5, 0.5, 0.3043], ["Ni", "1d", 0.5, 0.5, 0.5]], "relaxed_in": "r²SCAN", "starting_structure": "a calculated one from the Alexandria database"}, "values": {"unscreened_plasma_energy_of_free_electrons_eV": 4.28, "least_unscreened_plasma_energy_over_polarisations_eV": 3.47, "polarisation_of_plasmon_and_onset": "across c", "lowest_plasmon_eV": 12.36, "interband_onset_eV": null, "reflectance_percent": {"450 nm": 58, "550 nm": 55, "633 nm": 51, "650 nm": 50}, "permittivity_at_633_nm": {"ε1": 14, "ε2": 23}, "interband_ε2": {"0.5 eV": 77, "0.75 eV": 38, "1 eV": 29, "1.25 eV": 23, "1.5 eV": 20, "2 eV": 23, "3 eV": 31, "5 eV": 9.3}, "colour_CIELAB": {"L*": 79, "a*": -2, "b*": -4, "C*": 4}, "sunlight_absorbed_by_an_opaque_piece_percent": 42, "daylight_through_a_10_nm_film_percent": 15, "width_of_hyperbolic_range_eV": 0.0, "absorption_of_a_small_sphere_in_water_um2_per_um3": {"400 to 700 nm": 7.4, "700 to 1350 nm": 5.3}, "mean_interband_ε2_from_800_to_2500_nm": 33}, "ground_state": {"method": "r²SCAN", "program": "dft", "energy_above_hull_meV_per_atom": 55, "magnetic_order": "ferrimagnetic"}, "notes_on_the_results": {"notes": ["The free electrons' plasma energy is 4.28 eV (4.6 across c and 3.5 along c). The plasmon is given for light polarised across c, where the crystal conducts best. That polarisation's ε₁ first rises through zero at 1.31 eV, but with an ε₂ of 21 that is too damped to count as a plasmon. The lowest zero that is sharp, or has little loss, is the plasmon at 12.36 eV.", "Up to 8 eV, the mean ε₂ of the transitions between bands has local peaks of 32 at 2.8 eV and 4.0 at 7.2 eV. For light polarised across c, the ε₂ of the transitions between bands is already over 1 at 0.3 eV, the lowest energy that is looked at, so no onset is given. A clear window, in which it stays under 1 just above the plasmon, is looked for only where the plasmon lies under 5 eV.", "The absorption of a small sphere of it in water has no strong, clear peak between 0.5 and 5 eV, but rises to 33 μm² per μm³ by 5 eV. The sphere's plasmon needs ε₁ near −3.5 and a small ε₂.", "From 3.00 eV to 3.26 eV, ε₁ is negative for one polarisation and positive for another. But to count as hyperbolic it has to be larger in size than ε₂ in both, and no such range is 0.05 eV wide. Within that stretch it comes nearest at 3.08 eV, where ε is −1.9 + 31i across c and 1.7 + 29i along c."]}, "run_times": {"this_property": ["r²SCAN single point with independent-particle optics (10 atoms, 676 k-points, 338-point k-mesh for the optics, 163 bands, k·p interpolation between the k-points, spin-polarised): 3.5 min on 4 vCPUs (AMD EPYC)."]}}